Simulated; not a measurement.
{"series": "The ions of FeCpH(CO)ₙ, in the gas", "what_changes": "the number of CO ligands, n", "about": "These values are gathered from the members' own records, and the series may have further members that aren't given here. A pair of members is compared in the methods that have both. The methods disagree on it if two put it in opposite orders, each by more than any stated margin, and it's otherwise too close to tell if one is within that margin. Signs are counted likewise. A percentage is null where the mean size is within the margin. Agreement between methods doesn't show that they're right.", "quantities": [{"quantity": "the vertical ionisation energy, in eV", "methods_and_checks": ["Single points in PySCF, in a triple-zeta basis with diffuse functions (quadruple zeta for CCSD(T)), on ωB97X-D3(BJ) structures, with a shared spin–orbit shift and, unless the value is vertical, zero-point energy. A member may never have been made. The check that follows covers only the members that are marked as within it. On 24 measured vertical ionisation energies of transition metals' compounds (d⁰ and d¹⁰ halides and oxides, metallocenes and two carbonyls), ωB97M-V is off by a mean of 0.22 eV (2.3%), which passes the limit of 5% that was set beforehand, as do its trends."], "members": [{"member": "FeCpH", "ωB97M-V": 8.34, "PBE0-D3(BJ)": 8.03, "r²SCAN-D4": 7.82, "B2GP-PLYP-D3(BJ)": 8.18, "CCSD(T)": 8.04}, {"member": "FeCpH(CO)", "note": "In the reference determinant of B2GP-PLYP-D3(BJ), FeCpH(CO)⁺ at the neutral's structure is a mixture of spins (⟨S²⟩ is 4.10, against 3.75 for a pure quartet), which makes B2GP-PLYP-D3(BJ) less sure. In r²SCAN-D4, FeCpH(CO)⁺ at the neutral's structure slid away from the electronic state that it started in.", "ωB97M-V": 7.86, "PBE0-D3(BJ)": 7.73, "r²SCAN-D4": 7.86, "B2GP-PLYP-D3(BJ)": 8.12, "CCSD(T)": 7.86}, {"member": "FeCpH(CO)2", "ωB97M-V": 7.86, "PBE0-D3(BJ)": 7.84, "r²SCAN-D4": 8.01, "B2GP-PLYP-D3(BJ)": 8.32}], "agreement": {"margin": 0.05, "all methods": {"on_each_member's_sign": {"agree": 3, "disagree": 0}, "on_each_pair's_order": {"agree": 0, "disagree": 1, "too_close_to_tell": 2}}, "PBE0-D3(BJ) against ωB97M-V": {"on_each_member's_sign": {"agree": 3, "disagree": 0}, "on_each_pair's_order": {"agree": 2, "disagree": 0, "too_close_to_tell": 1}, "mean_difference": -0.153, "mean_absolute_difference_as_percent_of_the_mean_size": 1.9, "mean_absolute_difference_in_changes_between_members_as_percent_of_their_mean_size": 60.4}, "r²SCAN-D4 against ωB97M-V": {"on_each_member's_sign": {"agree": 3, "disagree": 0}, "on_each_pair's_order": {"agree": 0, "disagree": 1, "too_close_to_tell": 2}, "mean_difference": -0.123, "mean_absolute_difference_as_percent_of_the_mean_size": 2.8, "mean_absolute_difference_in_changes_between_members_as_percent_of_their_mean_size": 139.6}, "B2GP-PLYP-D3(BJ) against ωB97M-V": {"on_each_member's_sign": {"agree": 3, "disagree": 0}, "on_each_pair's_order": {"agree": 1, "disagree": 1, "too_close_to_tell": 1}, "mean_difference": 0.187, "mean_absolute_difference_as_percent_of_the_mean_size": 3.7, "mean_absolute_difference_in_changes_between_members_as_percent_of_their_mean_size": 129.2}, "CCSD(T) against ωB97M-V": {"on_each_member's_sign": {"agree": 2, "disagree": 0}, "on_each_pair's_order": {"agree": 1, "disagree": 0}, "mean_difference": -0.15, "mean_absolute_difference_as_percent_of_the_mean_size": 1.9, "mean_absolute_difference_in_changes_between_members_as_percent_of_their_mean_size": 62.5}}}, {"quantity": "the adiabatic ionisation energy, in eV", "methods_and_checks": ["Single points in PySCF, in a triple-zeta basis with diffuse functions (quadruple zeta for CCSD(T)), on ωB97X-D3(BJ) structures, with a shared spin–orbit shift and, unless the value is vertical, zero-point energy. A member may never have been made. Each ion has the lowest form that any start reached. Other isomers weren't searched for, and may lie lower. The check that follows covers only the members that are marked as within it. On 23 measured adiabatic ionisation energies of transition metals' compounds (small oxides, carbonyls, Cp compounds and three monofluorides), ωB97M-V is off by a mean of 0.22 eV (2.9%), which passes the limit of 5% that was set beforehand, as do its trends."], "members": [{"member": "FeCpH", "note": "FeCpH⁺ has 1 stretched or broken Fe–H bond (2.54 Å) and 1 new C–H contact at a bonding distance (1.11 Å). So this value isn't comparable with an intact ion's.", "ωB97M-V": 7.64, "PBE0-D3(BJ)": 7.71, "r²SCAN-D4": 7.79, "B2GP-PLYP-D3(BJ)": 7.56, "CCSD(T)": 7.94}, {"member": "FeCpH(CO)", "note": "FeCpH(CO)⁺ has 1 stretched or broken Fe–H bond (2.53 Å) and 1 new C–H contact at a bonding distance (1.11 Å). So this value isn't comparable with an intact ion's. ωB97M-V is 0.36 eV from CCSD(T) for this value, so the main value is unsure.", "ωB97M-V": 6.9, "PBE0-D3(BJ)": 6.87, "r²SCAN-D4": 7.35, "B2GP-PLYP-D3(BJ)": 6.91, "CCSD(T)": 7.26}, {"member": "FeCpH(CO)2", "ωB97M-V": 7.39, "PBE0-D3(BJ)": 7.45, "r²SCAN-D4": 7.69, "B2GP-PLYP-D3(BJ)": 8.08}], "agreement": {"margin": 0.05, "all methods": {"on_each_member's_sign": {"agree": 3, "disagree": 0}, "on_each_pair's_order": {"agree": 2, "disagree": 1}}, "PBE0-D3(BJ) against ωB97M-V": {"on_each_member's_sign": {"agree": 3, "disagree": 0}, "on_each_pair's_order": {"agree": 3, "disagree": 0}, "mean_difference": 0.0333, "mean_absolute_difference_as_percent_of_the_mean_size": 0.7, "mean_absolute_difference_in_changes_between_members_as_percent_of_their_mean_size": 13.5}, "r²SCAN-D4 against ωB97M-V": {"on_each_member's_sign": {"agree": 3, "disagree": 0}, "on_each_pair's_order": {"agree": 3, "disagree": 0}, "mean_difference": 0.3, "mean_absolute_difference_as_percent_of_the_mean_size": 4.1, "mean_absolute_difference_in_changes_between_members_as_percent_of_their_mean_size": 40.5}, "B2GP-PLYP-D3(BJ) against ωB97M-V": {"on_each_member's_sign": {"agree": 3, "disagree": 0}, "on_each_pair's_order": {"agree": 2, "disagree": 1}, "mean_difference": 0.207, "mean_absolute_difference_as_percent_of_the_mean_size": 3.6, "mean_absolute_difference_in_changes_between_members_as_percent_of_their_mean_size": 104.1}, "CCSD(T) against ωB97M-V": {"on_each_member's_sign": {"agree": 2, "disagree": 0}, "on_each_pair's_order": {"agree": 1, "disagree": 0}, "mean_difference": 0.33, "mean_absolute_difference_as_percent_of_the_mean_size": 4.5, "mean_absolute_difference_in_changes_between_members_as_percent_of_their_mean_size": 8.1}}}, {"quantity": "the adiabatic electron affinity, in eV", "methods_and_checks": ["Single points in PySCF, in a triple-zeta basis with diffuse functions (quadruple zeta for CCSD(T)), on ωB97X-D3(BJ) structures, with a shared spin–orbit shift and, unless the value is vertical, zero-point energy. A member may never have been made. Each ion has the lowest form that any start reached. Other isomers weren't searched for, and may lie lower. The check that follows covers only the members that are marked as within it. On 36 measured adiabatic electron affinities of transition metals' compounds (mostly oxides and carbonyls, with only two halides), ωB97M-V is off by a mean of 0.20 eV (9.8%), which passes the limit of 12% that was set beforehand, as do its trends."], "members": [{"member": "FeCpH", "ωB97M-V": 0.82, "PBE0-D3(BJ)": 0.63, "r²SCAN-D4": 0.84, "B2GP-PLYP-D3(BJ)": 0.89, "CCSD(T)": 0.71}, {"member": "FeCpH(CO)", "note": "In the reference determinant of CCSD(T), FeCpH(CO)⁻ is a mixture of spins (⟨S²⟩ is 1.19, against 0.75 for a pure doublet), which makes CCSD(T) and B2GP-PLYP-D3(BJ) less sure.", "ωB97M-V": 0.99, "PBE0-D3(BJ)": 1.0, "r²SCAN-D4": 1.34, "B2GP-PLYP-D3(BJ)": 1.61, "CCSD(T)": 1.27}, {"member": "FeCpH(CO)2", "note": "The double hybrid lies 0.61 eV outside the other functionals' range for this value. Either side may be wrong, as where one determinant describes a species badly. In the reference determinant of B2GP-PLYP-D3(BJ), FeCpH(CO)2⁻ is a mixture of spins (⟨S²⟩ is 1.22, against 0.75 for a pure doublet), which makes B2GP-PLYP-D3(BJ) less sure.", "ωB97M-V": 0.13, "PBE0-D3(BJ)": 0.22, "r²SCAN-D4": 0.34, "B2GP-PLYP-D3(BJ)": -0.48}], "agreement": {"margin": 0.05, "all methods": {"on_each_member's_sign": {"agree": 2, "disagree": 1}, "on_each_pair's_order": {"agree": 3, "disagree": 0}}, "PBE0-D3(BJ) against ωB97M-V": {"on_each_member's_sign": {"agree": 3, "disagree": 0}, "on_each_pair's_order": {"agree": 3, "disagree": 0}, "mean_difference": -0.03, "mean_absolute_difference_as_percent_of_the_mean_size": 14.9, "mean_absolute_difference_in_changes_between_members_as_percent_of_their_mean_size": 32.6}, "r²SCAN-D4 against ωB97M-V": {"on_each_member's_sign": {"agree": 3, "disagree": 0}, "on_each_pair's_order": {"agree": 3, "disagree": 0}, "mean_difference": 0.193, "mean_absolute_difference_as_percent_of_the_mean_size": 29.9, "mean_absolute_difference_in_changes_between_members_as_percent_of_their_mean_size": 38.4}, "B2GP-PLYP-D3(BJ) against ωB97M-V": {"on_each_member's_sign": {"agree": 2, "disagree": 1}, "on_each_pair's_order": {"agree": 3, "disagree": 0}, "mean_difference": 0.0267, "mean_absolute_difference_as_percent_of_the_mean_size": 67.0, "mean_absolute_difference_in_changes_between_members_as_percent_of_their_mean_size": 143.0}, "CCSD(T) against ωB97M-V": {"on_each_member's_sign": {"agree": 2, "disagree": 0}, "on_each_pair's_order": {"agree": 1, "disagree": 0}, "mean_difference": 0.085, "mean_absolute_difference_as_percent_of_the_mean_size": 21.5, "mean_absolute_difference_in_changes_between_members_as_percent_of_their_mean_size": 229.4}}}, {"quantity": "the peak of the total cross section for ionisation by electrons, in Å²", "methods_and_checks": ["The binary-encounter-Bethe (BEB) model, on PySCF's Hartree–Fock orbitals with its threshold moved to DFT's ionisation energy, or on G₀W₀'s levels from ωB97X-D3(BJ). Both have core potentials beyond Ne. On 1 measured peak cross section of a transition metal's compound, BEB on Hartree–Fock's levels is off by 0.30 Å² (2.0%), but that is too few to judge."], "members": [{"member": "FeCpH", "BEB on Hartree–Fock's levels": 14.1, "BEB on G₀W₀'s levels": 15.6}, {"member": "FeCpH(CO)", "BEB on Hartree–Fock's levels": 16.5, "BEB on G₀W₀'s levels": 19.0}, {"member": "FeCpH(CO)2", "BEB on Hartree–Fock's levels": 18.7, "BEB on G₀W₀'s levels": 21.7}], "agreement": {"BEB on G₀W₀'s levels against BEB on Hartree–Fock's levels": {"on_each_member's_sign": {"agree": 3, "disagree": 0}, "on_each_pair's_order": {"agree": 3, "disagree": 0}, "mean_difference": 2.33, "mean_absolute_difference_as_percent_of_the_mean_size": 14.2, "mean_absolute_difference_in_changes_between_members_as_percent_of_their_mean_size": 32.6}}}, {"quantity": "the mean static electronic polarisability, in Å³", "methods_and_checks": ["ωB97M-V without its VV10 term, in PySCF, with all electrons in x2c-TZVPPall and diffuse functions. The polarisability is the electronic part alone, from the dipole in small static fields. The check that follows covers only the members that are marked as within it. On 16 measured polarisabilities (of hydrides, halides, three metallocenes and OsO4), ωB97M-V is off by a mean of 0.31 Å³ (3.6%), which passes the limit of 6% that was set beforehand, as do its trends."], "members": [{"member": "FeCpH", "ωB97M-V": 12.0}, {"member": "FeCpH(CO)", "ωB97M-V": 14.6}, {"member": "FeCpH(CO)2", "ωB97M-V": 15.8}]}]}